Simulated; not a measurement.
{"formula": "V2P4S13", "space_group": "P-1", "property": "orbital make-up of the electronic states", "method": {"name": "r²SCAN+rVV10, with Löwdin's projections of the states", "program": "our DFT code", "known_error": "In our tests on 61 crystals, our DFT code and VASP agreed within 0.05 eV on a centre and 1 point on a share nine times in ten, but another choice of orbitals often changes a share by 10 to 60% of itself, and typically moves a centre by 0.1 eV, or by 0.3 for an early metal's d and 0.7 for a metal's p."}, "notes": ["Our DFT code projects the states on free atoms' orbitals, made orthogonal by Löwdin's method, and our own script averages over energy, so counts and shares are approximate.", "A shell's centre is the mean energy of the middle 80% of its filled states, over all its element's atoms, and its marks are the means around their 10% and 90% points. Its count includes its share of the bonds, so a formally empty shell has one too.", "Energies are from the valence-band top, and states are counted down to −17 eV. A shell may have gaps between its marks, so its centre is a mean and needn't be a level. Weight in a distant band can pull a mark far out, and the centre too.", "The shares of the highest filled and the lowest empty state are means over any states that are degenerate with them. Those within 0.3 eV can differ, since a flatter band nearby can outweigh that state.", "The rest of the states lies in shells that aren't named, such as most elements' outer s, or in no orbital, as between the atoms. Most metals' empty p shells aren't projected on, so their neighbours' counts and shares take in part of that weight.", "The remaining notes are on the crystal's structure and ground state.", "Without a U, the gap in r²SCAN+rVV10 of a compound with moments on an open d shell can be several times too narrow.", "r²SCAN+rVV10 can choose the wrong magnetic order, or give one to a crystal that really has none."], "structure": {"cell": {"a": 9.112, "b": 9.717, "c": 11.637, "alpha": 72.34, "beta": 69.34, "gamma": 69.78}, "sites": [["V", "2i", 0.1021, 0.0034, 0.1122], ["V", "2i", 0.3953, 0.4976, 0.3889], ["P", "2i", 0.0027, 0.257, 0.8937], ["P", "2i", 0.2594, 0.4286, 0.2228], ["P", "2i", 0.2761, 0.0659, 0.2523], ["P", "2i", 0.3744, 0.7677, 0.4789], ["S", "2i", 0.0263, 0.1788, 0.7432], ["S", "2i", 0.0363, 0.1344, 0.2849], ["S", "2i", 0.0747, 0.5069, 0.1284], ["S", "2i", 0.1547, 0.8464, 0.9587], ["S", "2i", 0.1739, 0.3904, 0.408], ["S", "2i", 0.1962, 0.7069, 0.456], ["S", "2i", 0.2062, 0.2066, 0.9434], ["S", "2i", 0.3591, 0.999, 0.4155], ["S", "2i", 0.3679, 0.9133, 0.1431], ["S", "2i", 0.3809, 0.7335, 0.6552], ["S", "2i", 0.4006, 0.2339, 0.1472], ["S", "2i", 0.4164, 0.5551, 0.1672], ["S", "2i", 0.4126, 0.3674, 0.612]], "relaxed_in": "r²SCAN+rVV10", "starting_structure": "a measured one from the Crystallography Open Database"}, "values": {"filled_shells": {"V 3d": {"electrons_per_atom": 3.6, "centre_eV": -1.69, "lower_mark_eV": -5.2, "upper_mark_eV": -0.1}, "P 3p": {"electrons_per_atom": 2.8, "centre_eV": null, "lower_mark_eV": null, "upper_mark_eV": -4.4}, "S 3p": {"electrons_per_atom": 4.5, "centre_eV": -3.23, "lower_mark_eV": -6.8, "upper_mark_eV": -1.3}}, "shares_within_0.3_eV_of_the_valence_band_top_percent": {"V 3d": 66, "S 3p": 30, "P 3p": 2, "the rest": 3}, "shares_within_0.3_eV_of_the_conduction_band_bottom_percent": {"V 3d": 72, "S 3p": 23, "P 3p": 1, "the rest": 3}, "shares_of_the_highest_filled_state_percent": {"V 3d": 67, "S 3p": 30, "P 3p": 1, "the rest": 2}, "shares_of_the_lowest_empty_state_percent": {"V 3d": 74, "S 3p": 22, "P 3p": 1, "the rest": 3}}, "ground_state": {"method": "r²SCAN+rVV10", "program": "our DFT code", "energy_above_hull_meV_per_atom": 0, "magnetic_order": "ferrimagnetic"}, "notes_on_the_results": {"notes": ["Part of P 3p lies far down, among the s bands, which pull its lower mark down to −14.0 eV, and can pull its centre too, which comes out at −8.36 eV, so neither is given as a value.", "The remaining notes are on the crystal's structure and ground state.", "Its opposed V moments are equal, as in an antiferromagnet, and it counts as ferrimagnetic only because no symmetry relates their sites."]}, "run_times": {"this_property": ["Our DFT code, r²SCAN+rVV10 single point with density of states (38 atoms, 48 k-points, 294-point k-mesh for the density of states, spin-polarised): 5.1 min on 16 vCPUs (AMD EPYC)."]}}